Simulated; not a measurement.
{"formula": "SrNi2RuGa4", "space_group": "R-3m", "property": "relaxed structure and formation energy", "method": {"name": "r²SCAN", "program": "dft", "known_error": "On alloys and other crystals with few anions or none in our tests, it missed measured formation enthalpies by 0.05 eV per atom and volumes by 1.5% on average. Its competing phases and elements may have used any of our builds. Put on one zero, their energies agreed within 0.13 meV per atom in nine of ten, but about one magnetic run in fifty ended in another state."}, "notes": ["A learned potential took the relaxation's first steps, and DFT finished it. No distortion of lower symmetry was looked for, except any that an order of spins or orbitals brings, so the crystal may be unstable against one.", "The hull is built from a list of measured and predicted phases of these elements, in the same method. Most of those were relaxed by a learned potential and then loosely by DFT, which in a few left the potential's cell as it was.", "In our tests the cohesive energies of 22 transition metals missed by 0.4 eV per atom on average, and a compound carries its elements' errors in proportion.", "The states at the Fermi level are averaged over about 0.1 eV.", "A label such as Ga1 counts that element's sites, in the structure's order.", "Our list of phases has no other structure of this formula, so none was compared."], "values": {"formation_energy_eV_per_atom": -0.405, "energy_above_hull_meV_per_atom": 67, "cohesive_energy_eV_per_atom": 4.0, "band_gap_eV": 0.0, "states_at_fermi_level_per_eV_per_atom": 0.47, "unenhanced_sommerfeld_coefficient_mJ_per_K2_per_mol_of_atoms": 1.11, "density_g_per_cm3": 7.13, "volume_Å3_per_atom": 17.02, "magnetic_order": "none", "dimensions_of_bonding": 3, "is_polar": false, "nearest_neighbours_Å": {"Ni–Ga": 2.46, "Ru–Ga": 2.55, "Sr–Ga": 3.21}, "neighbours": {"Sr": "6 Ga at 3.21 Å [octahedron, angles 79 to 101°]", "Ni": "7 Ga (3 at 2.46, 3 at 2.51 and 1 at 2.64 Å) and 3 Ru at 2.89 Å", "Ru": "8 Ga at 2.55 Å and 6 Ni at 2.89 Å", "Ga1": "4 Ni (3 at 2.46 and 1 at 2.64 Å), 3 Ru at 2.55 Å and 3 Ga at 2.84 Å", "Ga2": "3 Ni at 2.51 Å, 1 Ru at 2.55 Å, 3 Ga at 2.84 Å and 3 Sr at 3.21 Å"}, "shortest_distances_of_other_pairs_Å": {"Sr–Ni": 3.85}, "lowest_mixture_of_other_formulas": [{"formula": "SrNi2Ga3", "space_group": "Cmcm", "share_of_atoms": 0.625, "formation_energy_eV_per_atom": -0.506, "structure_is_by_analogy": true}, {"formula": "NiRu2Ga3", "space_group": "Cmmm", "share_of_atoms": 0.25, "formation_energy_eV_per_atom": -0.408, "structure_is_by_analogy": true}, {"formula": "SrRu2Ga3", "space_group": "Cmcm", "share_of_atoms": 0.125, "formation_energy_eV_per_atom": -0.425, "structure_is_from": "OQMD"}], "energy_above_that_mixture_meV_per_atom": 67}, "structure": {"cell": {"a": 4.081, "c": 28.325}, "sites": [["Sr", "3a", 0, 0, 0], ["Ni", "6c", 0, 0, 0.2258], ["Ru", "3b", 0, 0, 0.5], ["Ga", "6c", 0, 0, 0.1325], ["Ga", "6c", 0, 0, 0.4101]], "relaxed_in": "r²SCAN", "before_relaxation": {"source": "a calculated one from the Alexandria database", "space_group": "R-3m", "cell": {"a": 4.13, "c": 28.461}, "sites": [["Sr", "3a", 0, 0, 0], ["Ni", "6c", 0, 0, 0.2265], ["Ru", "3b", 0, 0, 0.5], ["Ga", "6c", 0, 0, 0.1324], ["Ga", "6c", 0, 0, 0.4091]]}}, "notes_on_the_results": {"notes": ["The formation energy is relative to fcc Sr (ferromagnetic in r²SCAN, unlike the real metal; the moments lower that metal by about 8 meV per Sr atom), ferromagnetic fcc Ni, hcp Ru and α-Ga.", "No lower state came from starting with parallel or opposed spins."]}, "run_times": {"relaxation_and_ground_state": ["The learned potential PET-OMat, first guess at the structure, which DFT may not use (8 atoms): 9 s on 4 vCPUs (AMD EPYC).", "r²SCAN single point, 8 runs (8 atoms): from 10 s (100 k-points, spin-polarised) to 23 s (338 k-points, spin-polarised, light settings) on 4 vCPUs (AMD EPYC), summing to 1.9 min.", "r²SCAN single point, 4 runs (16 atoms, spin-polarised, light settings): from 11 s (169 k-points) to 23 s (196 k-points) on 16 vCPUs (AMD EPYC), summing to 68 s.", "r²SCAN relaxation (8 atoms, 338 k-points, 6 steps): 10 s on 16 vCPUs (AMD EPYC).", "r²SCAN single point with band energies (8 atoms, 392 k-points, bands at 208 k-points): 11 s on 16 vCPUs (AMD EPYC).", "Together these used 32 vCPU-minutes."]}}